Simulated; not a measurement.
{"formula": "RaSrLuBiO6", "space_group": "Pc", "property": "electric field gradients and quadrupole couplings", "method": {"name": "r²SCAN", "program": "dft", "known_error": "In our tests on 74 crystals, 83 quadrupole couplings of various elements lay typically 10% from the measured ones, and within 25% four times in five, though small ones can be far off."}, "notes": ["The gradients are for atoms at rest. Vzz is the tensor's principal value of largest size. A coupling is the size of eQVzz/h, for the isotope's tabulated quadrupole moment Q (Stone, IAEA, INDC(NDS)-0833, 2021, and for Bi arXiv:2503.19488). A site's number counts its element's sites in the structure's order. The gradients are calculated with harder PAW data than usual, which can change the gradients at elements other than Bi by about a tenth.", "Spin–orbit coupling is left out, which can move the gradients at and beside Lu and Bi. In our tests it moved some heavy elements' by next to nothing, and Bi's in Bi₂Se₃ by over half.", "The remaining notes are on the crystal's structure and ground state.", "Nearly all the compounds of Ra from which the hull is built are copies of like elements' compounds, so a missing competing phase is likelier than usual.", "The gap in r²SCAN is typically 20 to 30% too narrow, by our tests."], "structure": {"cell": {"a": 6.003, "b": 6.028, "c": 10.375, "beta": 125.25}, "sites": [["Ra", "2a", 0, 0.2448, 0], ["Sr", "2a", 0.4883, 0.2829, 0.4999], ["Lu", "2a", 0.7488, 0.2457, 0.2504], ["Bi", "2a", 0.2481, 0.2474, 0.749], ["O", "2a", 0.0211, 0.4878, 0.7752], ["O", "2a", 0.0749, 0.0263, 0.2873], ["O", "2a", 0.4583, 0.4954, 0.2225], ["O", "2a", 0.4855, 0.0353, 0.7114], ["O", "2a", 0.535, 0.2707, 0.9949], ["O", "2a", 0.9274, 0.2447, 0.5054]], "relaxed_in": "r²SCAN", "starting_structure": "a guess, made by putting other elements into another crystal's structure, with its cell estimated from like compounds, by learned potentials and a fit to DFT's volumes"}, "values": {"sites": {"Ra": {"Vzz_1e21_V_per_m2": -10.9, "asymmetry": 0.2}, "Sr": {"Vzz_1e21_V_per_m2": -3.24, "asymmetry": 0.18, "isotope": "87Sr", "quadrupole_coupling_size_MHz": 23.9, "highest_NQR_line_MHz": 3.97}, "Lu": {"Vzz_1e21_V_per_m2": 2.05, "asymmetry": 0.18, "isotope": "175Lu", "quadrupole_coupling_size_MHz": 173, "highest_NQR_line_MHz": 37.0}, "Bi": {"Vzz_1e21_V_per_m2": 2.0, "asymmetry": 0.8, "Vzz_axis": "at 54° to its shortest bond (to O)", "isotope": "209Bi", "quadrupole_coupling_size_MHz": 20.4, "highest_NQR_line_MHz": 3.22}, "O1": {"Vzz_1e21_V_per_m2": 8.61, "asymmetry": 0.21, "isotope": "17O", "quadrupole_coupling_size_MHz": 5.33, "highest_NQR_line_MHz": 1.58}, "O2": {"Vzz_1e21_V_per_m2": 9.19, "asymmetry": 0.11, "isotope": "17O", "quadrupole_coupling_size_MHz": 5.69, "highest_NQR_line_MHz": 1.7}, "O3": {"Vzz_1e21_V_per_m2": 8.38, "asymmetry": 0.22, "isotope": "17O", "quadrupole_coupling_size_MHz": 5.19, "highest_NQR_line_MHz": 1.54}, "O4": {"Vzz_1e21_V_per_m2": 8.93, "asymmetry": 0.08, "isotope": "17O", "quadrupole_coupling_size_MHz": 5.53, "highest_NQR_line_MHz": 1.66}, "O5": {"Vzz_1e21_V_per_m2": 8.82, "asymmetry": 0.23, "isotope": "17O", "quadrupole_coupling_size_MHz": 5.46, "highest_NQR_line_MHz": 1.62}, "O6": {"Vzz_1e21_V_per_m2": 8.95, "asymmetry": 0.12, "isotope": "17O", "quadrupole_coupling_size_MHz": 5.54, "highest_NQR_line_MHz": 1.66}}}, "ground_state": {"method": "r²SCAN", "program": "dft", "energy_above_hull_meV_per_atom": 26, "magnetic_order": "none"}, "notes_on_the_results": {"notes": ["By Löwdin's projections, Bi's p orbital along the axis of Vzz holds 0.57 electrons, and the two across it 0.57 each on average. These counts move charge from anions to cations, so they compare only between sites with like neighbours, and to about 0.03 electron. In our tests an imbalance of under 0.2 electron followed the gradient poorly."]}, "run_times": {"this_property": ["r²SCAN single point with electric field gradients (20 atoms, 120 k-points, 800 eV cutoff): 60 s on 16 vCPUs (Intel Xeon).", "r²SCAN single point (20 atoms, 120 k-points): 59 s on 16 vCPUs (Intel Xeon).", "Together these used 32 vCPU-minutes."]}}